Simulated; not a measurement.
{"material": "ScRu on 6H-SiC(0001)", "family": "contacts to silicon carbide", "design": {"semiconductor": "6H-SiC", "face": "(0001)", "contact": "ScRu"}, "name": "ScRu on 6H-SiC(0001)", "semiconductor": "6H-SiC", "semiconductor_face": "(0001)", "contact": "ScRu", "contact_structure": "relaxed from COD 1523180", "contact_space_group": "Pm-3m", "spin": "none, so any magnetic order is left out", "terminating_element": null, "segregated_element": null, "method": "Periodic cells of alternating semiconductor and contact, each with two interfaces and its own orientation of the contact, which takes the strain. The learned potential PET-MAD chose each cell's endings and arrangement. Our DFT code then relaxed all but the semiconductor's middle in r²SCAN (PAW, 480 eV). A barrier joins r²SCAN's Fermi level to the bulk's HSE06 band edges through the electrostatic potential in that middle, with spin–orbit coupling in the valence edge. It is the named face's, and the interface energy is the mean of that face's and the opposite one's. The interface energy is against the bulk semiconductor and the strained contact, whose strain energy is the learned potential's, at the chemical potentials given, which are in the middle of any range that is left free, and against the pure element for any added atoms. That with no reservoir has each cell at the potentials that favour it least, of those that the two crystals allow. A relaxation has settled once its forces are under 0.12 eV/Å and the next step promises under 0.03 eV, or once they are under 0.35 eV/Å and two steps have gained under 0.03 eV.", "check_against_measurements": {"summary": "This method failed its comparison with measurements on such contacts. Against 8 published barriers of cleanly laid or reacted contacts on bare 6H-SiC, it was 0.39 eV off (root mean square), and 0.18 eV too high on average. Seven more, on oxygen-covered 3C-SiC, were 0.71 eV too low. Over all 15, the difference between two contacts was 0.51 eV off, which is worse than the 0.41 eV of predicting none, and had the right sign in only 12 of 23 pairs that differ by 0.2 eV or more. Most compounds, and interface energies, are unchecked. The calculated gaps are 0.11 to 0.14 eV under the measured ones in Hara's thesis (Kyoto University). So these values are this method's, and aren't known to be a real contact's.", "properties": {}}, "notes": ["on this polar face the barrier is rough, as the potential's slope in the semiconductor's middle is followed in a straight line to the face", "every interface is clean and at 0 K; the search lets the outer 3 to 4 Å of each crystal mix, which for a reactive metal can take up most or all of the contact, as that may be only 11 Å thick", "the search is short and can miss the lowest arrangement, and the barriers have no image lowering or band bending", "the k-mesh is shifted to leave out the zone's centre, so states at a band's very edge aren't sampled; a negative barrier means that the Fermi level lies in the band, and its size is rough", "VASP supplied the band edges' small steps from the k-mesh to the true extrema, and the spin–orbit shift", "the search could add or remove outer atoms, so the element that meets the contact needn't be the one that usually ends this face"], "caution": "Some of these results are doubtful; see the notes after them.", "electron_barrier_eV": 0.93, "hole_barrier_eV": 1.98, "hse06_band_gap_eV": 2.91, "interface_energy_J_per_m2": 1.05, "interface_energy_with_no_reservoir_J_per_m2": 1.56, "values_are": "means over the cells", "cells_without_a_result": 0, "barrier_standard_error_eV": 0.28, "barrier_standard_error_is": "from these cells' scatter", "chemical_potentials_against_the_elements_eV": {"Si": -0.36, "C": -0.36, "Sc": -0.58, "Ru": -0.58}, "cells": [{"contact_face": "(111)", "contact_strains_percent": [2.2, 2.2], "area_angstrom2": 73.8, "formula": "C72Ru28Sc32Si79", "electron_barrier_eV": 0.37, "hole_barrier_eV": 2.53, "interface_energy_J_per_m2": 1.11, "rough_electron_barrier_at_the_opposite_face_eV": 1.45, "k_mesh": [4, 4, 1], "largest_force_eV_per_angstrom": 0.057, "relaxation_settled": true, "thickest_mixed_layer_angstrom": 1.6, "contact_atoms": 60, "contact_atoms_over_3.6_angstrom_from_the_semiconductors": 38, "structure_from_the_learned_potential": {"lattice_angstrom": [[9.23, 0.0, 0.0], [-4.615, 7.993, 0.0], [2.367, 0.487, 35.582]], "species": ["Ru", "Ru", "Ru", "Ru", "Sc", "Sc", "Sc", "Sc", "Ru", "Ru", "Ru", "Si", "Ru", "Sc", "Sc", "Sc", "Si", "Si", "Sc", "Si", "Si", "Si", "Si", "C", "C", "C", "C", "C", "C", "C", "C", "C", "Si", "Si", "Si", "Si", "Si", "Si", "Si", "Si", "Si", "C", "C", "C", "C", "C", "C", "C", "C", "C", "Si", "Si", "Si", "Si", "Si", "Si", "Si", "Si", "Si", "C", "C", "C", "C", "C", "C", "C", "C", "C", "Si", "Si", "Si", "Si", "Si", "Si", "Si", "Si", "Si", "C", "C", "C", "C", "C", "C", "C", "C", "C", "Si", "Si", "Si", "Si", "Si", "Si", "Si", "Si", "Si", "C", "C", "C", "C", "C", "C", "C", "C", "C", "Si", "Si", "Si", "Si", "Si", "Si", "Si", "Si", "Si", "C", "C", "C", "C", "C", "C", "C", "C", "C", "Si", "Si", "Si", "Si", "Si", "Si", "Si", "Si", "Si", "C", "C", "C", "C", "C", "C", "C", "C", "C", "Si", "Si", "Si", "Si", "Si", "Si", "Si", "Si", "Si", "Si", "C", "C", "C", "C", "C", "C", "C", "C", "C", "Si", "Si", "Si", "Si", "Si", "Si", "Si", "Si", "Sc", "Sc", "Sc", "Sc", "Ru", "Ru", "Ru", "Ru", "Sc", "Sc", "Sc", "Sc", "Ru", "Ru", "Ru", "Ru", "Sc", "Sc", "Sc", "Sc", "Ru", "Ru", "Ru", "Ru", "Sc", "Sc", "Sc", "Sc", "Ru", "Ru", "Ru", "Ru", "Sc", "Sc", "Sc", "Sc", "Ru", "Ru", "Ru", "Ru", "Sc", "Sc", "Sc", "Sc"], "cartesian_positions_angstrom": [[1.488, 7.956, -13.578], [-0.792, 3.935, -13.412], [3.77, 3.948, -13.334], [-3.163, 7.971, -13.308], [-0.886, 6.637, -12.718], [6.062, 2.641, -12.695], [3.793, 6.6, -12.67], [1.527, 2.546, -12.442], [-3.076, 5.305, -11.592], [1.474, 5.517, -11.417], [4.015, 1.219, -11.377], [1.357, 7.92, -11.355], [8.115, 1.111, -11.31], [-0.95, 3.897, -10.931], [3.929, 4.097, -10.718], [-3.386, 7.564, -10.51], [3.054, 6.983, -9.935], [6.104, 1.941, -9.88], [-0.602, 6.774, -9.754], [1.433, 4.045, -9.626], [2.695, 1.848, -9.605], [0.271, 1.922, -9.594], [6.183, 4.499, -9.389], [3.077, 7.082, -7.986], [4.725, 4.44, -7.957], [6.142, 1.741, -7.94], [-1.63, 4.463, -7.939], [-3.036, 7.137, -7.929], [1.529, 4.411, -7.796], [-0.009, 7.102, -7.765], [3.057, 1.8, -7.771], [-0.008, 1.792, -7.765], [3.118, 5.313, -7.337], [-4.592, 7.971, -7.303], [1.536, 7.964, -7.299], [4.635, 2.667, -7.269], [7.655, 2.669, -7.269], [-0.025, 5.327, -7.247], [3.067, 0.006, -7.204], [-3.077, 5.442, -7.149], [1.529, 2.662, -7.117], [-0.005, -0.01, -5.374], [7.675, 2.672, -5.363], [6.152, 5.347, -5.298], [-1.544, 8.0, -5.311], [1.534, 2.662, -5.274], [-0.019, 5.31, -5.346], [1.555, 7.992, -5.373], [4.624, 2.668, -5.361], [3.092, 5.323, -5.401], [3.082, 7.1, -4.739], [6.154, 1.77, -4.728], [4.612, 4.439, -4.721], [-3.083, 7.126, -4.704], [-0.016, 1.768, -4.721], [-1.543, 4.434, -4.708], [0.004, 7.105, -4.735], [3.086, 1.778, -4.705], [1.541, 4.446, -4.722], [3.077, 7.105, -2.831], [6.153, 1.776, -2.831], [4.615, 4.441, -2.831], [-3.077, 7.105, -2.831], [0.0, 1.776, -2.831], [-1.538, 4.441, -2.831], [0.0, 7.105, -2.831], [3.077, 1.776, -2.831], [1.538, 4.441, -2.831], [1.538, 6.217, -2.204], [4.615, 0.888, -2.204], [3.077, 3.553, -2.204], [4.615, 6.217, -2.204], [7.692, 0.888, -2.204], [6.153, 3.553, -2.204], [-1.538, 6.217, -2.204], [1.538, 0.888, -2.204], [0.0, 3.553, -2.204], [1.538, 6.217, -0.317], [4.615, 0.888, -0.317], [3.077, 3.553, -0.317], [4.615, 6.217, -0.317], [7.692, 0.888, -0.317], [6.153, 3.553, -0.317], [-1.538, 6.217, -0.317], [1.538, 0.888, -0.317], [0.0, 3.553, -0.317], [0.0, 0.0, 0.314], [7.692, 2.664, 0.314], [6.153, 5.329, 0.314], [-1.538, 7.993, 0.314], [1.538, 2.664, 0.314], [0.0, 5.329, 0.314], [1.538, 7.993, 0.314], [4.615, 2.664, 0.314], [3.077, 5.329, 0.314], [0.0, 0.0, 2.206], [7.692, 2.664, 2.206], [6.153, 5.329, 2.206], [-1.538, 7.993, 2.206], [1.538, 2.664, 2.206], [0.0, 5.329, 2.206], [1.538, 7.993, 2.206], [4.615, 2.664, 2.206], [3.077, 5.329, 2.206], [1.538, 6.217, 2.831], [4.615, 0.888, 2.831], [3.077, 3.553, 2.831], [4.615, 6.217, 2.831], [7.692, 0.888, 2.831], [6.153, 3.553, 2.831], [-1.538, 6.217, 2.831], [1.538, 0.888, 2.831], [0.0, 3.553, 2.831], [1.538, 6.22, 4.703], [4.626, 0.896, 4.735], [3.079, 3.552, 4.703], [4.615, 6.218, 4.751], [7.681, 0.895, 4.735], [6.153, 3.54, 4.735], [-1.537, 6.217, 4.751], [1.538, 0.889, 4.751], [-0.002, 3.553, 4.703], [3.055, 7.114, 5.338], [6.153, 1.776, 5.413], [4.612, 4.419, 5.337], [-3.076, 7.105, 5.354], [-0.018, 1.791, 5.337], [-1.535, 4.419, 5.338], [0.021, 7.115, 5.338], [3.094, 1.791, 5.338], [1.539, 4.442, 5.297], [1.538, 4.443, 7.152], [3.101, 1.812, 7.228], [4.599, 4.404, 7.228], [3.035, 7.111, 7.228], [0.042, 7.111, 7.229], [-0.024, 1.813, 7.227], [-1.521, 4.402, 7.228], [-3.078, 7.106, 7.343], [6.153, 1.779, 7.384], [9.12, 0.066, 7.784], [6.154, 5.203, 7.785], [3.186, 0.065, 7.784], [3.059, 5.319, 7.796], [1.538, 2.688, 7.795], [0.018, 5.32, 7.796], [-1.528, 2.671, 8.014], [4.603, 2.672, 8.014], [1.539, 7.983, 8.014], [-3.077, 7.108, 9.387], [1.537, 2.695, 9.633], [3.05, 5.315, 9.634], [0.026, 5.315, 9.635], [-1.533, 7.999, 9.68], [4.608, 7.999, 9.68], [6.152, 5.324, 9.684], [-1.493, 2.693, 9.995], [4.565, 2.692, 9.996], [1.536, 7.939, 9.996], [1.538, 4.441, 10.361], [0.199, 1.71, 10.47], [2.874, 1.708, 10.472], [3.237, 6.967, 10.471], [-1.498, 4.65, 10.471], [-0.161, 6.967, 10.471], [4.573, 4.65, 10.473], [6.153, 1.778, 10.717], [-3.071, 7.098, 12.122], [1.536, 7.341, 12.439], [4.048, 2.988, 12.44], [-0.971, 2.994, 12.441], [1.539, 1.808, 12.712], [3.818, 5.756, 12.714], [-0.746, 5.759, 12.715], [6.152, 1.773, 13.196], [1.538, 4.441, 13.902], [8.514, 0.41, 14.024], [3.797, 0.411, 14.039], [6.152, 4.494, 14.038], [-3.076, 7.1, 14.717], [3.823, 3.116, 14.897], [-0.745, 3.116, 14.893], [1.539, 7.075, 14.894], [-0.752, 5.761, 15.769], [1.544, 1.793, 15.776], [3.832, 5.757, 15.777], [6.153, 1.776, 15.916], [1.541, 4.435, 16.643], [3.826, 0.43, 16.659], [6.153, 4.459, 16.659], [8.484, 0.426, 16.633], [-3.064, 7.099, 17.564], [-0.742, 3.132, 17.607], [1.529, 7.068, 17.605], [3.823, 3.12, 17.628], [-0.773, 5.773, 18.468], [1.55, 1.774, 18.483], [3.85, 5.76, 18.482], [6.145, 1.779, 18.508], [8.472, 0.439, 19.317], [6.143, 4.439, 19.395], [3.838, 0.459, 19.404], [1.552, 4.428, 19.397], [-3.081, 7.108, 20.283], [-0.763, 3.105, 20.302], [1.539, 7.103, 20.297], [3.849, 3.104, 20.409], [6.127, 1.788, 21.184], [3.858, 5.745, 21.191], [1.568, 1.77, 21.208], [-0.787, 5.786, 21.112]]}, "structure_relaxed_in_r2scan": {"lattice_angstrom": [[9.23, 0.0, 0.0], [-4.615, 7.993, 0.0], [2.374, 0.485, 35.598]], "species": ["Ru", "Ru", "Ru", "Ru", "Sc", "Sc", "Sc", "Sc", "Ru", "Ru", "Ru", "Si", "Ru", "Sc", "Sc", "Sc", "Si", "Si", "Sc", "Si", "Si", "Si", "Si", "C", "C", "C", "C", "C", "C", "C", "C", "C", "Si", "Si", "Si", "Si", "Si", "Si", "Si", "Si", "Si", "C", "C", "C", "C", "C", "C", "C", "C", "C", "Si", "Si", "Si", "Si", "Si", "Si", "Si", "Si", "Si", "C", "C", "C", "C", "C", "C", "C", "C", "C", "Si", "Si", "Si", "Si", "Si", "Si", "Si", "Si", "Si", "C", "C", "C", "C", "C", "C", "C", "C", "C", "Si", "Si", "Si", "Si", "Si", "Si", "Si", "Si", "Si", "C", "C", "C", "C", "C", "C", "C", "C", "C", "Si", "Si", "Si", "Si", "Si", "Si", "Si", "Si", "Si", "C", "C", "C", "C", "C", "C", "C", "C", "C", "Si", "Si", "Si", "Si", "Si", "Si", "Si", "Si", "Si", "C", "C", "C", "C", "C", "C", "C", "C", "C", "Si", "Si", "Si", "Si", "Si", "Si", "Si", "Si", "Si", "Si", "C", "C", "C", "C", "C", "C", "C", "C", "C", "Si", "Si", "Si", "Si", "Si", "Si", "Si", "Si", "Sc", "Sc", "Sc", "Sc", "Ru", "Ru", "Ru", "Ru", "Sc", "Sc", "Sc", "Sc", "Ru", "Ru", "Ru", "Ru", "Sc", "Sc", "Sc", "Sc", "Ru", "Ru", "Ru", "Ru", "Sc", "Sc", "Sc", "Sc", "Ru", "Ru", "Ru", "Ru", "Sc", "Sc", "Sc", "Sc", "Ru", "Ru", "Ru", "Ru", "Sc", "Sc", "Sc", "Sc"], "cartesian_positions_angstrom": [[1.495, 7.96, -13.63], [-0.827, 3.949, -13.399], [3.794, 3.962, -13.361], [-3.147, 7.959, -13.394], [-0.841, 6.616, -12.75], [6.079, 2.644, -12.716], [3.789, 6.602, -12.716], [1.496, 2.63, -12.529], [-3.087, 5.318, -11.59], [1.522, 5.554, -11.382], [4.036, 1.191, -11.385], [1.413, 7.918, -11.418], [8.137, 1.128, -11.325], [-1.063, 3.908, -10.792], [3.99, 4.073, -10.695], [-3.295, 7.755, -10.764], [3.12, 6.977, -9.96], [6.075, 1.88, -9.96], [-0.48, 6.819, -9.833], [1.444, 4.047, -9.63], [2.696, 1.88, -9.628], [0.29, 1.936, -9.609], [6.12, 5.259, -9.304], [3.074, 7.086, -8.007], [4.705, 4.485, -7.928], [6.139, 1.773, -8.008], [-1.615, 4.498, -7.927], [-3.055, 7.011, -7.928], [1.526, 4.404, -7.786], [-0.002, 7.101, -7.781], [3.045, 1.778, -7.784], [0.006, 1.776, -7.778], [3.1, 5.325, -7.319], [-4.609, 7.95, -7.323], [1.536, 7.987, -7.336], [4.629, 2.679, -7.317], [7.658, 2.683, -7.322], [-0.022, 5.336, -7.241], [3.075, -0.027, -7.238], [-3.07, 5.338, -7.032], [1.532, 2.656, -7.12], [0.001, -0.021, -5.382], [7.676, 2.673, -5.383], [6.153, 5.328, -5.229], [-1.554, 7.987, -5.332], [1.534, 2.659, -5.272], [-0.012, 5.315, -5.335], [1.555, 8.0, -5.39], [4.62, 2.668, -5.38], [3.083, 5.328, -5.381], [3.078, 7.102, -4.745], [6.153, 1.775, -4.744], [4.595, 4.428, -4.712], [-3.082, 7.123, -4.7], [-0.017, 1.764, -4.736], [-1.524, 4.424, -4.7], [0.005, 7.106, -4.744], [3.085, 1.771, -4.721], [1.539, 4.446, -4.721], [3.077, 7.105, -2.831], [6.153, 1.776, -2.831], [4.615, 4.441, -2.831], [-3.077, 7.105, -2.831], [0.0, 1.776, -2.831], [-1.538, 4.441, -2.831], [0.0, 7.105, -2.831], [3.077, 1.776, -2.831], [1.538, 4.441, -2.831], [1.538, 6.217, -2.204], [4.615, 0.888, -2.204], [3.077, 3.553, -2.204], [4.615, 6.217, -2.204], [7.692, 0.888, -2.204], [6.153, 3.553, -2.204], [-1.538, 6.217, -2.204], [1.538, 0.888, -2.204], [0.0, 3.553, -2.204], [1.538, 6.217, -0.317], [4.615, 0.888, -0.317], [3.077, 3.553, -0.317], [4.615, 6.217, -0.317], [7.692, 0.888, -0.317], [6.153, 3.553, -0.317], [-1.538, 6.217, -0.317], [1.538, 0.888, -0.317], [0.0, 3.553, -0.317], [0.0, 0.0, 0.314], [7.692, 2.664, 0.314], [6.153, 5.329, 0.314], [-1.538, 7.993, 0.314], [1.538, 2.664, 0.314], [0.0, 5.329, 0.314], [1.538, 7.993, 0.314], [4.615, 2.664, 0.314], [3.077, 5.329, 0.314], [0.0, 0.0, 2.206], [7.692, 2.664, 2.206], [6.153, 5.329, 2.206], [-1.538, 7.993, 2.206], [1.538, 2.664, 2.206], [0.0, 5.329, 2.206], [1.538, 7.993, 2.206], [4.615, 2.664, 2.206], [3.077, 5.329, 2.206], [1.538, 6.217, 2.831], [4.615, 0.888, 2.831], [3.077, 3.553, 2.831], [4.615, 6.217, 2.831], [7.692, 0.888, 2.831], [6.153, 3.553, 2.831], [-1.538, 6.217, 2.831], [1.538, 0.888, 2.831], [0.0, 3.553, 2.831], [1.538, 6.219, 4.701], [4.624, 0.895, 4.729], [3.078, 3.552, 4.701], [4.613, 6.217, 4.744], [7.681, 0.894, 4.73], [6.152, 3.541, 4.73], [-1.537, 6.217, 4.744], [1.538, 0.89, 4.745], [-0.002, 3.552, 4.701], [3.056, 7.114, 5.342], [6.152, 1.776, 5.412], [4.611, 4.42, 5.342], [-3.078, 7.105, 5.352], [-0.018, 1.79, 5.342], [-1.537, 4.42, 5.341], [0.019, 7.115, 5.341], [3.093, 1.79, 5.342], [1.538, 4.441, 5.304], [1.536, 4.442, 7.151], [3.098, 1.806, 7.225], [4.599, 4.407, 7.225], [3.039, 7.111, 7.225], [0.036, 7.112, 7.222], [-0.024, 1.806, 7.225], [-1.527, 4.407, 7.222], [-3.078, 7.106, 7.322], [6.152, 1.778, 7.371], [9.129, 0.059, 7.799], [6.152, 5.214, 7.798], [3.175, 0.058, 7.798], [3.055, 5.318, 7.81], [1.537, 2.688, 7.811], [0.016, 5.32, 7.806], [-1.531, 2.671, 8.017], [4.604, 2.67, 8.017], [1.537, 7.984, 8.016], [-3.078, 7.105, 9.434], [1.536, 2.701, 9.64], [3.044, 5.313, 9.639], [0.024, 5.316, 9.631], [-1.528, 8.002, 9.683], [4.602, 8.001, 9.686], [6.151, 5.315, 9.685], [-1.499, 2.689, 9.985], [4.573, 2.688, 9.986], [1.537, 7.946, 9.984], [1.529, 4.447, 10.43], [0.194, 1.717, 10.478], [2.881, 1.716, 10.476], [3.226, 6.967, 10.476], [-1.493, 4.64, 10.475], [-0.151, 6.968, 10.475], [4.567, 4.639, 10.476], [6.154, 1.774, 10.723], [-3.068, 7.101, 12.166], [1.54, 7.356, 12.428], [4.069, 2.976, 12.427], [-0.988, 2.981, 12.428], [1.545, 1.827, 12.692], [3.806, 5.739, 12.69], [-0.721, 5.744, 12.688], [6.157, 1.773, 13.2], [1.539, 4.438, 13.819], [8.502, 0.42, 14.041], [3.822, 0.427, 14.051], [6.154, 4.47, 14.05], [-3.063, 7.098, 14.746], [3.834, 3.113, 14.883], [-0.753, 3.107, 14.886], [1.545, 7.09, 14.886], [-0.744, 5.755, 15.743], [1.542, 1.803, 15.762], [3.825, 5.758, 15.768], [6.156, 1.78, 15.935], [1.541, 4.439, 16.608], [3.833, 0.436, 16.659], [6.157, 4.453, 16.662], [8.484, 0.432, 16.633], [-3.061, 7.092, 17.56], [-0.744, 3.133, 17.6], [1.523, 7.076, 17.597], [3.831, 3.12, 17.602], [-0.765, 5.768, 18.461], [1.557, 1.781, 18.472], [3.853, 5.757, 18.478], [6.148, 1.782, 18.515], [8.481, 0.436, 19.294], [6.156, 4.431, 19.392], [3.848, 0.452, 19.392], [1.559, 4.429, 19.387], [-3.077, 7.109, 20.279], [-0.756, 3.098, 20.289], [1.557, 7.106, 20.283], [3.853, 3.108, 20.396], [6.142, 1.789, 21.17], [3.855, 5.752, 21.167], [1.56, 1.787, 21.184], [-0.767, 5.772, 21.11]]}}, {"contact_face": "(111)", "contact_strains_percent": [4.1, 4.1], "area_angstrom2": 57.4, "formula": "C63Ru21Sc25Si67", "electron_barrier_eV": 1.3, "hole_barrier_eV": 1.6, "interface_energy_J_per_m2": 1.05, "rough_electron_barrier_at_the_opposite_face_eV": 1.51, "k_mesh": [4, 4, 1], "largest_force_eV_per_angstrom": 0.054, "relaxation_settled": true, "thickest_mixed_layer_angstrom": 2.0, "contact_atoms": 46, "contact_atoms_over_3.6_angstrom_from_the_semiconductors": 29, "structure_from_the_learned_potential": {"lattice_angstrom": [[-1.538, 7.993, 0.0], [-6.153, -5.329, 0.0], [1.951, -1.535, 38.048]], "species": ["Ru", "Ru", "Ru", "Sc", "Sc", "Sc", "Ru", "Ru", "Ru", "Si", "Sc", "Sc", "Si", "Si", "Si", "Sc", "Sc", "C", "C", "C", "C", "C", "C", "C", "Si", "Si", "Si", "Si", "Si", "Si", "Si", "C", "C", "C", "C", "C", "C", "C", "Si", "Si", "Si", "Si", "Si", "Si", "Si", "C", "C", "C", "C", "C", "C", "C", "Si", "Si", "Si", "Si", "Si", "Si", "Si", "C", "C", "C", "C", "C", "C", "C", "Si", "Si", "Si", "Si", "Si", "Si", "Si", "C", "C", "C", "C", "C", "C", "C", "Si", "Si", "Si", "Si", "Si", "Si", "Si", "C", "C", "C", "C", "C", "C", "C", "Si", "Si", "Si", "Si", "Si", "Si", "Si", "C", "C", "C", "C", "C", "C", "C", "Si", "Si", "Si", "Si", "Si", "Si", "Si", "C", "C", "C", "C", "C", "C", "C", "Si", "Si", "Si", "Si", "Si", "Si", "Si", "C", "C", "C", "C", "C", "C", "C", "Si", "Si", "Si", "Si", "Si", "Si", "Si", "Sc", "Sc", "Sc", "Ru", "Ru", "Ru", "Sc", "Sc", "Sc", "Ru", "Ru", "Ru", "Sc", "Sc", "Sc", "Ru", "Ru", "Ru", "Sc", "Sc", "Sc", "Ru", "Ru", "Ru", "Sc", "Sc", "Sc", "Ru", "Ru", "Ru", "Sc", "Sc", "Sc"], "cartesian_positions_angstrom": [[-2.46, 5.965, -16.114], [-5.538, -2.894, -15.919], [-3.972, 1.543, -15.893], [-6.014, -0.197, -15.233], [-1.418, 0.62, -15.217], [-4.552, 4.157, -15.073], [-3.366, -1.108, -14.187], [-1.953, 3.416, -14.139], [-6.697, 2.334, -14.014], [-2.439, 5.8, -13.875], [-5.688, -2.676, -13.354], [-3.818, 1.333, -13.228], [-5.577, 3.38, -12.236], [-3.046, -2.204, -12.219], [-3.153, 3.813, -12.188], [-0.734, -0.186, -12.107], [-6.342, 0.051, -11.946], [-4.654, 0.877, -10.502], [-6.158, -1.735, -10.488], [-1.548, 6.249, -10.383], [-6.136, 3.549, -10.392], [-1.553, 0.866, -10.367], [-3.063, -1.808, -10.358], [-3.067, 3.55, -10.322], [-6.181, -3.503, -9.848], [-3.099, 1.727, -9.838], [-4.615, -0.888, -9.819], [-1.542, 4.438, -9.741], [-6.135, 1.784, -9.74], [-4.609, 4.427, -9.695], [-1.55, -0.9, -9.68], [-6.148, -3.545, -7.916], [-3.093, 1.77, -7.902], [-4.616, -0.885, -7.897], [-1.534, 4.443, -7.859], [-6.15, 1.777, -7.858], [-4.617, 4.437, -7.833], [-1.542, -0.896, -7.824], [-1.543, 2.65, -7.264], [-4.625, -2.657, -7.246], [-6.149, -5.315, -7.243], [-3.09, 0.007, -7.24], [-6.146, -0.004, -7.24], [-4.609, 2.656, -7.227], [-3.074, 5.321, -7.21], [-4.62, -2.662, -5.349], [-6.154, -0.001, -5.346], [-3.082, 0.0, -5.345], [-4.614, 2.662, -5.338], [0.002, 0.005, -5.348], [-1.541, 2.659, -5.359], [-3.076, 5.326, -5.33], [-6.155, -3.55, -4.722], [-1.536, 4.435, -4.721], [-4.617, -0.888, -4.719], [-6.154, 1.776, -4.72], [-1.539, -0.885, -4.721], [-3.076, 1.775, -4.719], [-4.619, 4.44, -4.718], [-6.153, -3.553, -2.831], [-1.538, 4.441, -2.831], [-4.615, -0.888, -2.831], [-6.153, 1.776, -2.831], [-1.538, -0.888, -2.831], [-3.077, 1.776, -2.831], [-4.615, 4.441, -2.831], [-1.538, 0.888, -2.204], [-3.077, 3.553, -2.204], [-6.153, -1.776, -2.204], [-1.538, 6.217, -2.204], [-3.077, -1.776, -2.204], [-4.615, 0.888, -2.204], [-6.153, 3.553, -2.204], [-1.538, 0.888, -0.317], [-3.077, 3.553, -0.317], [-6.153, -1.776, -0.317], [-1.538, 6.217, -0.317], [-3.077, -1.776, -0.317], [-4.615, 0.888, -0.317], [-6.153, 3.553, -0.317], [-4.615, -2.664, 0.314], [-6.153, 0.0, 0.314], [-3.077, 0.0, 0.314], [-4.615, 2.664, 0.314], [0.0, 0.0, 0.314], [-1.538, 2.664, 0.314], [-3.077, 5.329, 0.314], [-4.615, -2.664, 2.206], [-6.153, 0.0, 2.206], [-3.077, 0.0, 2.206], [-4.615, 2.664, 2.206], [0.0, 0.0, 2.206], [-1.538, 2.664, 2.206], [-3.077, 5.329, 2.206], [-1.538, 0.888, 2.831], [-3.077, 3.553, 2.831], [-6.153, -1.776, 2.831], [-1.538, 6.217, 2.831], [-3.077, -1.776, 2.831], [-4.615, 0.888, 2.831], [-6.153, 3.553, 2.831], [-1.528, 0.899, 4.725], [-3.089, 3.555, 4.714], [-6.15, -1.789, 4.726], [-1.533, 6.207, 4.714], [-3.069, -1.766, 4.714], [-4.615, 0.888, 4.729], [-6.167, 3.556, 4.726], [-6.153, -3.552, 5.401], [-1.54, 4.42, 5.332], [-4.613, -0.897, 5.346], [-6.162, 1.78, 5.346], [-1.519, -0.878, 5.332], [-3.069, 1.783, 5.345], [-4.633, 4.454, 5.332], [-4.643, 4.467, 7.208], [-1.503, -0.874, 7.209], [-1.546, 4.405, 7.209], [-4.617, -0.9, 7.235], [-6.164, 1.786, 7.235], [-3.064, 1.783, 7.234], [-6.153, -3.551, 7.358], [-3.077, 5.331, 7.763], [-4.612, 2.692, 7.797], [-3.056, -0.014, 7.799], [-6.178, -0.008, 7.8], [-7.682, 2.654, 7.971], [-1.554, 2.664, 7.971], [-4.609, -2.649, 7.971], [-3.077, 5.33, 9.586], [-4.589, 2.726, 9.647], [-3.04, -0.052, 9.65], [-6.22, -0.004, 9.651], [-7.661, 2.62, 9.971], [-1.597, 2.66, 9.97], [-4.592, -2.613, 9.971], [-5.936, 1.702, 10.353], [-3.253, 1.628, 10.352], [-4.659, -0.66, 10.353], [-4.46, 4.447, 10.444], [-1.622, 4.572, 10.446], [-1.611, -1.024, 10.445], [-6.152, -3.55, 10.7], [-2.264, 2.728, 12.439], [-7.389, 2.007, 12.437], [-4.181, -2.065, 12.439], [-4.608, 0.897, 12.443], [-3.074, 5.328, 12.721], [-6.15, -3.551, 13.189], [-5.089, 3.459, 14.03], [-6.599, -0.812, 14.02], [-2.14, 0.014, 14.041], [-2.559, 2.685, 14.889], [-7.197, 1.763, 14.886], [-4.072, -1.798, 14.887], [-3.066, 5.323, 15.721], [-4.608, 0.887, 15.84], [-6.145, -3.553, 15.891], [-6.649, -0.889, 16.609], [-2.054, 0.003, 16.638], [-5.12, 3.534, 16.634], [-4.052, -1.777, 17.576], [-7.182, 1.76, 17.578], [-2.583, 2.673, 17.591], [-3.074, 5.324, 18.418], [-4.599, 0.889, 18.45], [-6.145, -3.568, 18.466], [-6.651, -0.896, 19.262], [-2.04, 0.002, 19.36], [-5.125, 3.547, 19.353], [-4.096, -1.772, 20.23], [-7.162, 1.76, 20.231], [-2.56, 2.659, 20.29], [-3.063, 5.309, 21.061], [-4.588, 0.899, 21.088], [-6.162, -3.556, 21.095]]}, "structure_relaxed_in_r2scan": {"lattice_angstrom": [[-1.538, 7.993, 0.0], [-6.153, -5.329, 0.0], [1.962, -1.539, 38.016]], "species": ["Ru", "Ru", "Ru", "Sc", "Sc", "Sc", "Ru", "Ru", "Ru", "Si", "Sc", "Sc", "Si", "Si", "Si", "Sc", "Sc", "C", "C", "C", "C", "C", "C", "C", "Si", "Si", "Si", "Si", "Si", "Si", "Si", "C", "C", "C", "C", "C", "C", "C", "Si", "Si", "Si", "Si", "Si", "Si", "Si", "C", "C", "C", "C", "C", "C", "C", "Si", "Si", "Si", "Si", "Si", "Si", "Si", "C", "C", "C", "C", "C", "C", "C", "Si", "Si", "Si", "Si", "Si", "Si", "Si", "C", "C", "C", "C", "C", "C", "C", "Si", "Si", "Si", "Si", "Si", "Si", "Si", "C", "C", "C", "C", "C", "C", "C", "Si", "Si", "Si", "Si", "Si", "Si", "Si", "C", "C", "C", "C", "C", "C", "C", "Si", "Si", "Si", "Si", "Si", "Si", "Si", "C", "C", "C", "C", "C", "C", "C", "Si", "Si", "Si", "Si", "Si", "Si", "Si", "C", "C", "C", "C", "C", "C", "C", "Si", "Si", "Si", "Si", "Si", "Si", "Si", "Sc", "Sc", "Sc", "Ru", "Ru", "Ru", "Sc", "Sc", "Sc", "Ru", "Ru", "Ru", "Sc", "Sc", "Sc", "Ru", "Ru", "Ru", "Sc", "Sc", "Sc", "Ru", "Ru", "Ru", "Sc", "Sc", "Sc", "Ru", "Ru", "Ru", "Sc", "Sc", "Sc"], "cartesian_positions_angstrom": [[-2.456, 5.994, -16.125], [-5.562, -2.876, -15.97], [-3.984, 1.53, -15.934], [-6.037, -0.181, -15.211], [-1.431, 0.607, -15.204], [-4.562, 4.171, -15.105], [-3.37, -1.098, -14.212], [-1.979, 3.416, -14.176], [-6.743, 2.334, -14.039], [-2.458, 5.785, -13.866], [-5.723, -2.69, -13.409], [-3.843, 1.331, -13.23], [-5.597, 3.402, -12.251], [-3.076, -2.193, -12.23], [-3.181, 3.814, -12.21], [-0.755, -0.191, -12.075], [-6.32, 0.028, -11.905], [-4.644, 0.875, -10.502], [-6.158, -1.743, -10.476], [-1.541, 6.252, -10.38], [-6.125, 3.551, -10.396], [-1.542, 0.862, -10.346], [-3.055, -1.803, -10.364], [-3.063, 3.555, -10.342], [-6.175, -3.51, -9.832], [-3.088, 1.73, -9.836], [-4.609, -0.89, -9.813], [-1.542, 4.435, -9.738], [-6.127, 1.788, -9.742], [-4.601, 4.43, -9.7], [-1.546, -0.9, -9.667], [-6.141, -3.547, -7.905], [-3.087, 1.771, -7.901], [-4.61, -0.887, -7.893], [-1.531, 4.442, -7.858], [-6.144, 1.776, -7.858], [-4.611, 4.437, -7.836], [-1.538, -0.898, -7.817], [-1.538, 2.65, -7.261], [-4.62, -2.659, -7.244], [-6.144, -5.317, -7.241], [-3.086, 0.008, -7.239], [-6.143, -0.004, -7.238], [-4.603, 2.655, -7.23], [-3.07, 5.32, -7.21], [-4.614, -2.662, -5.346], [-6.15, -0.002, -5.344], [-3.079, 0.0, -5.344], [-4.612, 2.662, -5.339], [0.005, 0.004, -5.346], [-1.538, 2.658, -5.356], [-3.073, 5.325, -5.329], [-6.152, -3.551, -4.722], [-1.535, 4.434, -4.72], [-4.614, -0.889, -4.718], [-6.151, 1.776, -4.72], [-1.537, -0.886, -4.721], [-3.075, 1.774, -4.719], [-4.616, 4.439, -4.717], [-6.153, -3.553, -2.831], [-1.538, 4.441, -2.831], [-4.615, -0.888, -2.831], [-6.153, 1.776, -2.831], [-1.538, -0.888, -2.831], [-3.077, 1.776, -2.831], [-4.615, 4.441, -2.831], [-1.538, 0.888, -2.204], [-3.077, 3.553, -2.204], [-6.153, -1.776, -2.204], [-1.538, 6.217, -2.204], [-3.077, -1.776, -2.204], [-4.615, 0.888, -2.204], [-6.153, 3.553, -2.204], [-1.538, 0.888, -0.317], [-3.077, 3.553, -0.317], [-6.153, -1.776, -0.317], [-1.538, 6.217, -0.317], [-3.077, -1.776, -0.317], [-4.615, 0.888, -0.317], [-6.153, 3.553, -0.317], [-4.615, -2.664, 0.314], [-6.153, 0.0, 0.314], [-3.077, 0.0, 0.314], [-4.615, 2.664, 0.314], [0.0, 0.0, 0.314], [-1.538, 2.664, 0.314], [-3.077, 5.329, 0.314], [-4.615, -2.664, 2.206], [-6.153, 0.0, 2.206], [-3.077, 0.0, 2.206], [-4.615, 2.664, 2.206], [0.0, 0.0, 2.206], [-1.538, 2.664, 2.206], [-3.077, 5.329, 2.206], [-1.538, 0.888, 2.831], [-3.077, 3.553, 2.831], [-6.153, -1.776, 2.831], [-1.538, 6.217, 2.831], [-3.077, -1.776, 2.831], [-4.615, 0.888, 2.831], [-6.153, 3.553, 2.831], [-1.529, 0.897, 4.725], [-3.087, 3.553, 4.715], [-6.149, -1.789, 4.724], [-1.533, 6.207, 4.715], [-3.07, -1.767, 4.715], [-4.614, 0.888, 4.732], [-6.165, 3.556, 4.725], [-6.153, -3.553, 5.395], [-1.539, 4.419, 5.333], [-4.614, -0.898, 5.347], [-6.161, 1.781, 5.347], [-1.518, -0.879, 5.334], [-3.067, 1.781, 5.347], [-4.632, 4.452, 5.333], [-4.638, 4.462, 7.208], [-1.505, -0.877, 7.209], [-1.542, 4.407, 7.208], [-4.618, -0.901, 7.237], [-6.161, 1.786, 7.236], [-3.063, 1.779, 7.237], [-6.151, -3.552, 7.356], [-3.075, 5.328, 7.772], [-4.607, 2.689, 7.806], [-3.057, -0.019, 7.807], [-6.177, -0.007, 7.808], [-7.682, 2.651, 7.967], [-1.552, 2.664, 7.968], [-4.604, -2.651, 7.968], [-3.074, 5.327, 9.585], [-4.582, 2.718, 9.656], [-3.046, -0.056, 9.656], [-6.214, 0.001, 9.657], [-7.662, 2.622, 9.976], [-1.587, 2.66, 9.975], [-4.592, -2.621, 9.974], [-5.94, 1.711, 10.36], [-3.238, 1.626, 10.362], [-4.663, -0.674, 10.363], [-4.455, 4.444, 10.455], [-1.619, 4.575, 10.457], [-1.614, -1.03, 10.456], [-6.152, -3.554, 10.691], [-2.266, 2.749, 12.431], [-7.4, 1.99, 12.43], [-4.177, -2.083, 12.427], [-4.608, 0.885, 12.493], [-3.077, 5.329, 12.671], [-6.163, -3.556, 13.183], [-5.088, 3.453, 14.014], [-6.597, -0.804, 13.997], [-2.162, 0.01, 14.021], [-2.551, 2.681, 14.892], [-7.202, 1.777, 14.888], [-4.09, -1.796, 14.887], [-3.07, 5.322, 15.692], [-4.619, 0.894, 15.792], [-6.147, -3.552, 15.87], [-6.647, -0.886, 16.59], [-2.057, 0.0, 16.621], [-5.121, 3.547, 16.618], [-4.051, -1.773, 17.553], [-7.18, 1.765, 17.559], [-2.585, 2.664, 17.561], [-3.066, 5.329, 18.387], [-4.605, 0.891, 18.422], [-6.148, -3.562, 18.441], [-6.648, -0.901, 19.225], [-2.039, 0.01, 19.332], [-5.136, 3.551, 19.321], [-4.093, -1.767, 20.209], [-7.16, 1.764, 20.211], [-2.552, 2.666, 20.263], [-3.061, 5.312, 21.02], [-4.597, 0.898, 21.06], [-6.165, -3.542, 21.064]]}}, {"contact_face": "(110)", "contact_strains_percent": [5.4, -5.6], "area_angstrom2": 57.4, "formula": "C63Ru24Sc23Si71", "electron_barrier_eV": 1.1, "hole_barrier_eV": 1.81, "interface_energy_J_per_m2": 1.01, "rough_electron_barrier_at_the_opposite_face_eV": 1.47, "k_mesh": [6, 4, 1], "largest_force_eV_per_angstrom": 0.112, "relaxation_settled": true, "thickest_mixed_layer_angstrom": 1.3, "contact_atoms": 47, "contact_atoms_over_3.6_angstrom_from_the_semiconductors": 26, "structure_from_the_learned_potential": {"lattice_angstrom": [[0.0, 5.329, 0.0], [-10.768, -2.664, 0.0], [-2.049, -0.202, 38.451]], "species": ["Sc", "Sc", "Ru", "Ru", "Ru", "Ru", "Sc", "Sc", "Sc", "Sc", "Sc", "Ru", "Ru", "Ru", "Ru", "Sc", "Si", "Si", "Si", "Si", "Si", "Si", "C", "C", "C", "C", "C", "C", "C", "Si", "Si", "Si", "Si", "Si", "Si", "Si", "C", "C", "C", "C", "C", "C", "C", "Si", "Si", "Si", "Si", "Si", "Si", "Si", "C", "C", "C", "C", "C", "C", "C", "Si", "Si", "Si", "Si", "Si", "Si", "Si", "C", "C", "C", "C", "C", "C", "C", "Si", "Si", "Si", "Si", "Si", "Si", "Si", "C", "C", "C", "C", "C", "C", "C", "Si", "Si", "Si", "Si", "Si", "Si", "Si", "C", "C", "C", "C", "C", "C", "C", "Si", "Si", "Si", "Si", "Si", "Si", "Si", "C", "C", "C", "C", "C", "C", "C", "Si", "Si", "Si", "Si", "Si", "Si", "Si", "C", "C", "C", "C", "C", "C", "C", "Si", "Si", "Si", "Si", "Si", "Si", "Si", "C", "C", "C", "C", "C", "C", "C", "Si", "Si", "Si", "Si", "Si", "Si", "Si", "Ru", "Ru", "Ru", "Sc", "Sc", "Sc", "Ru", "Si", "Si", "Ru", "Sc", "Ru", "Ru", "Ru", "Sc", "Sc", "Sc", "Ru", "Ru", "Ru", "Ru", "Sc", "Sc", "Sc", "Sc", "Ru", "Ru", "Ru", "Ru", "Sc", "Sc", "Sc", "Sc"], "cartesian_positions_angstrom": [[-5.673, 0.478, -16.687], [-8.273, -1.64, -16.527], [-0.311, 1.768, -16.427], [-2.901, -0.13, -16.412], [-8.329, 1.043, -16.407], [-5.613, 3.148, -16.381], [-0.282, 4.502, -16.362], [-2.927, 2.486, -16.314], [-9.805, -0.192, -14.388], [-4.281, -0.688, -14.382], [-6.842, 1.926, -14.295], [-1.569, 3.579, -13.936], [-9.623, 2.441, -13.886], [-7.21, -0.804, -13.815], [-4.136, 2.059, -13.725], [-1.573, 0.903, -13.03], [-8.234, 0.776, -12.278], [-5.732, 3.575, -12.26], [-10.769, 1.056, -12.238], [-3.104, 3.551, -12.203], [-9.0, -1.553, -12.199], [-4.636, 0.562, -12.127], [-1.545, 0.895, -10.505], [-7.744, 0.898, -10.422], [-6.102, 3.518, -10.387], [-0.018, 3.603, -10.369], [-9.191, -1.752, -10.363], [-3.071, 3.539, -10.337], [-4.643, 0.832, -10.306], [-0.043, 1.781, -9.832], [-3.04, 1.739, -9.787], [-1.548, 4.507, -9.781], [-6.178, 1.754, -9.774], [-7.658, -0.881, -9.765], [-9.246, 1.8, -9.738], [-4.602, -0.932, -9.681], [-0.002, 1.782, -7.911], [-6.168, 1.766, -7.88], [-3.076, 1.766, -7.88], [-7.677, -0.884, -7.88], [-1.542, 4.453, -7.879], [-9.232, 1.786, -7.866], [-4.614, -0.905, -7.824], [-1.538, 2.668, -7.258], [-9.236, -0.001, -7.255], [-0.009, 0.012, -7.246], [-4.614, 2.643, -7.231], [-7.692, 2.667, -7.236], [-3.07, -0.0, -7.225], [-6.152, -0.003, -7.222], [-9.232, -0.002, -5.356], [-6.156, 0.0, -5.336], [-7.692, 2.666, -5.346], [-3.076, -0.0, -5.336], [-4.617, 2.656, -5.341], [-0.001, 0.004, -5.349], [-1.539, 2.665, -5.355], [-0.002, 1.778, -4.723], [-7.695, -0.887, -4.718], [-9.232, 1.776, -4.724], [-4.615, -0.892, -4.718], [-6.155, 1.776, -4.715], [-1.537, 4.44, -4.721], [-3.074, 1.776, -4.718], [0.0, 1.776, -2.831], [-7.692, -0.888, -2.831], [-9.23, 1.776, -2.831], [-4.615, -0.888, -2.831], [-6.153, 1.776, -2.831], [-1.538, 4.441, -2.831], [-3.077, 1.776, -2.831], [-1.538, 0.888, -2.204], [-9.23, -1.776, -2.204], [0.0, 3.553, -2.204], [-6.153, 3.553, -2.204], [-7.692, 0.888, -2.204], [-3.077, 3.553, -2.204], [-4.615, 0.888, -2.204], [-1.538, 0.888, -0.317], [-9.23, -1.776, -0.317], [0.0, 3.553, -0.317], [-6.153, 3.553, -0.317], [-7.692, 0.888, -0.317], [-3.077, 3.553, -0.317], [-4.615, 0.888, -0.317], [-9.23, 0.0, 0.314], [-6.153, 0.0, 0.314], [-7.692, 2.664, 0.314], [-3.077, 0.0, 0.314], [-4.615, 2.664, 0.314], [0.0, 0.0, 0.314], [-1.538, 2.664, 0.314], [-9.23, 0.0, 2.206], [-6.153, 0.0, 2.206], [-7.692, 2.664, 2.206], [-3.077, 0.0, 2.206], [-4.615, 2.664, 2.206], [0.0, 0.0, 2.206], [-1.538, 2.664, 2.206], [-1.538, 0.888, 2.831], [-9.23, -1.776, 2.831], [0.0, 3.553, 2.831], [-6.153, 3.553, 2.831], [-7.692, 0.888, 2.831], [-3.077, 3.553, 2.831], [-4.615, 0.888, 2.831], [-1.54, 0.89, 4.72], [-9.232, -1.774, 4.716], [-0.0, 3.554, 4.722], [-6.15, 3.553, 4.722], [-7.693, 0.893, 4.725], [-3.071, 3.55, 4.727], [-4.617, 0.883, 4.725], [-0.002, 1.776, 5.346], [-7.694, -0.889, 5.333], [-9.238, 1.784, 5.345], [-4.607, -0.896, 5.352], [-6.151, 1.778, 5.345], [-1.533, 4.447, 5.353], [-3.08, 1.771, 5.352], [-7.696, -0.892, 7.217], [-10.771, -0.88, 7.234], [-3.083, 1.764, 7.244], [-9.244, 1.795, 7.24], [-1.527, 4.456, 7.247], [-6.151, 1.778, 7.245], [-4.602, -0.903, 7.253], [-6.153, -0.012, 7.824], [-7.705, 2.661, 7.848], [-9.235, 0.016, 7.838], [-1.55, 2.673, 7.85], [-3.058, -0.007, 7.899], [-4.598, 2.648, 7.896], [-0.006, 0.029, 7.913], [-6.168, -0.021, 9.673], [-1.569, 2.67, 9.699], [-9.227, 0.037, 9.722], [-7.714, 2.651, 9.744], [-3.042, -0.038, 9.817], [-4.583, 2.633, 9.848], [-10.774, -2.595, 9.863], [-7.732, -0.912, 10.287], [-6.173, 1.769, 10.316], [-4.606, -0.883, 10.327], [-0.029, 1.937, 10.419], [-9.27, 1.768, 10.467], [-1.491, 4.376, 10.49], [-2.979, 1.715, 10.531], [-6.148, 0.008, 11.892], [-7.696, 2.691, 12.086], [-0.233, 3.197, 12.573], [-4.851, 2.52, 12.618], [-10.616, -2.195, 12.754], [-8.469, 0.113, 12.774], [-2.474, 1.42, 12.9], [-4.375, -0.126, 13.235], [-2.212, 4.244, 13.236], [-6.293, 1.241, 14.675], [-6.421, -1.409, 14.899], [-3.658, 3.428, 14.972], [-9.169, -0.901, 14.985], [-0.988, -0.156, 15.089], [-0.963, 2.524, 15.149], [-9.044, 1.834, 15.14], [-3.563, 0.794, 15.425], [-7.674, 2.899, 17.269], [-5.02, -0.39, 17.355], [-10.357, 0.885, 17.369], [-2.281, 1.633, 17.482], [-7.638, 0.221, 17.334], [-5.071, 2.321, 17.43], [-10.36, -1.763, 17.416], [-2.298, 4.249, 17.475], [-6.345, 1.264, 19.68], [-3.661, 3.276, 19.767], [-9.006, -0.762, 19.641], [-0.952, -0.082, 19.719], [-6.319, -1.428, 19.692], [-3.676, 0.617, 19.737], [-9.024, 1.912, 19.602], [-0.945, 2.599, 19.744]]}, "structure_relaxed_in_r2scan": {"lattice_angstrom": [[0.0, 5.329, 0.0], [-10.768, -2.664, 0.0], [-2.046, -0.201, 38.403]], "species": ["Sc", "Sc", "Ru", "Ru", "Ru", "Ru", "Sc", "Sc", "Sc", "Sc", "Sc", "Ru", "Ru", "Ru", "Ru", "Sc", "Si", "Si", "Si", "Si", "Si", "Si", "C", "C", "C", "C", "C", "C", "C", "Si", "Si", "Si", "Si", "Si", "Si", "Si", "C", "C", "C", "C", "C", "C", "C", "Si", "Si", "Si", "Si", "Si", "Si", "Si", "C", "C", "C", "C", "C", "C", "C", "Si", "Si", "Si", "Si", "Si", "Si", "Si", "C", "C", "C", "C", "C", "C", "C", "Si", "Si", "Si", "Si", "Si", "Si", "Si", "C", "C", "C", "C", "C", "C", "C", "Si", "Si", "Si", "Si", "Si", "Si", "Si", "C", "C", "C", "C", "C", "C", "C", "Si", "Si", "Si", "Si", "Si", "Si", "Si", "C", "C", "C", "C", "C", "C", "C", "Si", "Si", "Si", "Si", "Si", "Si", "Si", "C", "C", "C", "C", "C", "C", "C", "Si", "Si", "Si", "Si", "Si", "Si", "Si", "C", "C", "C", "C", "C", "C", "C", "Si", "Si", "Si", "Si", "Si", "Si", "Si", "Ru", "Ru", "Ru", "Sc", "Sc", "Sc", "Ru", "Si", "Si", "Ru", "Sc", "Ru", "Ru", "Ru", "Sc", "Sc", "Sc", "Ru", "Ru", "Ru", "Ru", "Sc", "Sc", "Sc", "Sc", "Ru", "Ru", "Ru", "Ru", "Sc", "Sc", "Sc", "Sc"], "cartesian_positions_angstrom": [[-5.683, 0.475, -16.663], [-8.263, -1.648, -16.497], [-0.314, 1.769, -16.425], [-2.892, -0.133, -16.381], [-8.342, 1.032, -16.385], [-5.6, 3.149, -16.369], [-0.257, 4.495, -16.364], [-2.931, 2.496, -16.316], [-9.828, -0.243, -14.385], [-4.288, -0.662, -14.366], [-6.838, 1.921, -14.273], [-1.573, 3.606, -13.944], [-9.602, 2.389, -13.852], [-7.215, -0.808, -13.818], [-4.153, 2.084, -13.726], [-1.572, 0.907, -13.056], [-8.242, 0.754, -12.289], [-5.734, 3.602, -12.266], [-10.783, 0.996, -12.232], [-3.088, 3.547, -12.202], [-9.072, -1.538, -12.191], [-4.623, 0.59, -12.121], [-1.54, 0.896, -10.479], [-7.744, 0.897, -10.429], [-6.101, 3.531, -10.391], [-0.013, 3.596, -10.366], [-9.19, -1.751, -10.355], [-3.069, 3.544, -10.34], [-4.638, 0.841, -10.304], [-0.039, 1.78, -9.814], [-3.036, 1.747, -9.787], [-1.543, 4.502, -9.782], [-6.176, 1.762, -9.783], [-7.658, -0.88, -9.764], [-9.244, 1.798, -9.74], [-4.598, -0.924, -9.685], [0.001, 1.784, -7.897], [-6.166, 1.769, -7.882], [-3.077, 1.766, -7.876], [-7.676, -0.884, -7.875], [-1.54, 4.449, -7.875], [-9.233, 1.786, -7.863], [-4.611, -0.9, -7.825], [-1.539, 2.668, -7.256], [-9.232, 0.001, -7.255], [-0.008, 0.011, -7.246], [-4.613, 2.647, -7.238], [-7.691, 2.667, -7.241], [-3.067, -0.001, -7.228], [-6.152, 0.0, -7.229], [-9.229, 0.001, -5.353], [-6.154, 0.001, -5.339], [-7.69, 2.666, -5.346], [-3.076, -0.001, -5.336], [-4.617, 2.656, -5.342], [0.0, 0.004, -5.347], [-1.539, 2.665, -5.35], [-0.001, 1.779, -4.725], [-7.693, -0.887, -4.721], [-9.23, 1.778, -4.725], [-4.615, -0.892, -4.721], [-6.154, 1.775, -4.717], [-1.537, 4.44, -4.722], [-3.075, 1.774, -4.72], [0.0, 1.776, -2.831], [-7.692, -0.888, -2.831], [-9.23, 1.776, -2.831], [-4.615, -0.888, -2.831], [-6.153, 1.776, -2.831], [-1.538, 4.441, -2.831], [-3.077, 1.776, -2.831], [-1.538, 0.888, -2.204], [-9.23, -1.776, -2.204], [0.0, 3.553, -2.204], [-6.153, 3.553, -2.204], [-7.692, 0.888, -2.204], [-3.077, 3.553, -2.204], [-4.615, 0.888, -2.204], [-1.538, 0.888, -0.317], [-9.23, -1.776, -0.317], [0.0, 3.553, -0.317], [-6.153, 3.553, -0.317], [-7.692, 0.888, -0.317], [-3.077, 3.553, -0.317], [-4.615, 0.888, -0.317], [-9.23, 0.0, 0.314], [-6.153, 0.0, 0.314], [-7.692, 2.664, 0.314], [-3.077, 0.0, 0.314], [-4.615, 2.664, 0.314], [0.0, 0.0, 0.314], [-1.538, 2.664, 0.314], [-9.23, 0.0, 2.206], [-6.153, 0.0, 2.206], [-7.692, 2.664, 2.206], [-3.077, 0.0, 2.206], [-4.615, 2.664, 2.206], [0.0, 0.0, 2.206], [-1.538, 2.664, 2.206], [-1.538, 0.888, 2.831], [-9.23, -1.776, 2.831], [0.0, 3.553, 2.831], [-6.153, 3.553, 2.831], [-7.692, 0.888, 2.831], [-3.077, 3.553, 2.831], [-4.615, 0.888, 2.831], [-1.542, 0.889, 4.718], [-9.234, -1.774, 4.714], [-0.002, 3.554, 4.721], [-6.152, 3.552, 4.718], [-7.695, 0.892, 4.725], [-3.074, 3.55, 4.726], [-4.619, 0.885, 4.721], [-0.004, 1.775, 5.347], [-7.694, -0.89, 5.334], [-9.24, 1.784, 5.347], [-4.611, -0.893, 5.35], [-6.153, 1.779, 5.346], [-1.536, 4.448, 5.355], [-3.082, 1.77, 5.351], [-7.698, -0.893, 7.218], [-10.774, -0.881, 7.232], [-3.084, 1.764, 7.238], [-9.248, 1.794, 7.24], [-1.532, 4.454, 7.243], [-6.156, 1.777, 7.242], [-4.61, -0.898, 7.247], [-6.159, -0.01, 7.829], [-7.709, 2.66, 7.847], [-9.237, 0.015, 7.841], [-1.552, 2.673, 7.851], [-3.064, -0.009, 7.899], [-4.603, 2.651, 7.891], [-0.012, 0.028, 7.916], [-6.173, -0.025, 9.687], [-1.566, 2.675, 9.697], [-9.23, 0.027, 9.713], [-7.721, 2.643, 9.744], [-3.047, -0.036, 9.811], [-4.585, 2.634, 9.827], [-10.78, -2.606, 9.861], [-7.742, -0.928, 10.312], [-6.174, 1.766, 10.311], [-4.609, -0.889, 10.333], [-0.027, 1.937, 10.434], [-9.266, 1.76, 10.464], [-1.499, 4.378, 10.492], [-2.985, 1.729, 10.52], [-6.134, 0.017, 11.906], [-7.749, 2.629, 12.125], [-0.183, 3.22, 12.606], [-4.83, 2.498, 12.618], [-10.618, -2.162, 12.743], [-8.432, 0.009, 12.836], [-2.46, 1.416, 12.892], [-4.371, -0.15, 13.252], [-2.175, 4.276, 13.227], [-6.3, 1.21, 14.691], [-6.413, -1.439, 14.911], [-3.648, 3.465, 14.979], [-9.178, -0.892, 15.031], [-0.981, -0.128, 15.112], [-0.972, 2.548, 15.143], [-9.051, 1.842, 15.124], [-3.532, 0.821, 15.408], [-7.661, 2.899, 17.262], [-5.005, -0.391, 17.338], [-10.358, 0.902, 17.357], [-2.271, 1.647, 17.475], [-7.629, 0.218, 17.306], [-5.058, 2.313, 17.415], [-10.356, -1.752, 17.407], [-2.29, 4.271, 17.473], [-6.337, 1.271, 19.66], [-3.659, 3.28, 19.734], [-9.008, -0.77, 19.624], [-0.935, -0.079, 19.707], [-6.306, -1.412, 19.674], [-3.674, 0.618, 19.717], [-9.01, 1.909, 19.577], [-0.946, 2.593, 19.728]]}}], "notes_on_the_results": {"notes": ["in 2 of its 3 cells the two crystals have mixed, so the interface isn't abrupt: the barrier there is that of the mixed layer found, and not of the contact's own crystal and face, and the interface energy includes the heat of that reaction, as far as this thin cell and short search let it go", "the search could add or remove atoms at the chemical potentials given, as if from a reservoir, and the interface energy includes what that gained; had the two crystals been their only source, with pure elements left over, the same cells would give 1.56 J/m², or less if those elements reacted in turn"]}, "run_times": ["structure search with the learned potential PET-MAD, 3 runs (176 to 211 atoms): 560 to 921 s each on 16 vCPUs (AMD EPYC, Intel Xeon).", "r²SCAN relaxation in our DFT code, 3 runs (176 to 211 atoms): 79 to 520 s each on 16 vCPUs (AMD EPYC, Intel Xeon).", "r²SCAN single point in our DFT code (211 atoms): 983 s on 16 vCPUs (AMD EPYC).", "r²SCAN single point in our DFT code, 2 runs (176 to 181 atoms): 192 to 316 s each on 16 vCPUs (AMD EPYC)."]}